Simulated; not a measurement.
{"formula": "Ca2Zr3O8", "space_group": "C2/m", "property": "point defect", "of": {"defect": "Zr vacancy", "site": ["Zr", "2a", 0, 0, 0]}, "method": {"name": "r²SCAN supercell at one k-point, searched from several starting structures in PBEsol, corrected for its size, and set against HSE06's band edges", "program": "VASP 6.6.1, with our DFT code for the band edges and the permittivity, and pydefect 0.10.1 for the correction", "known_error": "This sort of defect wasn't checked systematically, but donors' levels deeper than 0.1 eV were 0.4 eV from measured ones on average, and anion vacancies' 0.6 eV, and localised holes were up to 0.8 eV too deep; formation energies were 0.5 eV off for Schottky and Frenkel pairs, nearly all in halides, and a like calculation of neutral oxygen vacancies was 0.8 eV off."}, "notes": ["At a charge of −2 or above, the vacancy's holes can bond the anions around it in many ways. So further starting structures brought those anions together, or moved one towards the empty site. The most promising new structures, if any, were also relaxed in r²SCAN, and count where it finds them clearly lower. A still lower one isn't ruled out.", "The remaining notes are on the crystal's structure and ground state.", "The gap in r²SCAN is typically 20 to 30% too narrow, by our tests."], "caution": "Some of these results are doubtful; see the notes after them.", "structure": {"cell": {"a": 11.301, "b": 6.514, "c": 5.422, "beta": 111.2}, "sites": [["Ca", "4i", 0.2799, 0, 0.849], ["Zr", "2a", 0, 0, 0], ["Zr", "4h", 0, 0.2639, 0.5], ["O", "4i", 0.1017, 0, 0.4138], ["O", "4i", 0.3968, 0, 0.5687], ["O", "8j", 0.1109, 0.2185, 0.8974]], "relaxed_in": "r²SCAN", "starting_structure": "a calculated one from the Open Quantum Materials Database"}, "values": {"host_band_gap_eV": 5.39, "stable_charges": null, "transition_levels": [{"charges": "0/-1", "above_valence_band_eV": null, "below_conduction_band_eV": null}, {"charges": "-1/-2", "above_valence_band_eV": null, "below_conduction_band_eV": null}, {"charges": "-2/-3", "above_valence_band_eV": null, "below_conduction_band_eV": null}, {"charges": "-3/-4", "above_valence_band_eV": 2.38, "below_conduction_band_eV": 3.01, "kind": "hole localised at the defect"}], "formation_energy_with_fermi_level_at_valence_band_top_eV": {"+4": 2.09, "+3": 3.05, "+1": 5.21, "0": null, "-1": 7.84, "-2": null, "-3": 11.96, "-4": 14.34}, "formation_energy_with_fermi_level_in_mid_gap_eV": 3.55, "growth_for_these_energies": {"favours_the_defect": "most", "chemical_potentials_from_elements_at_0_K_eV": {"Zr": -9.04}, "in_equilibrium_with": ["the phases into which the crystal would decompose, in its place", "O₂ gas at 1000 K and 1 bar", "solid Ca₂Zr₇O₁₆ (structure by analogy)", "solid CaZrO₃ from the Materials Project"]}, "opposite_growth": {"chemical_potentials_from_elements_at_0_K_eV": {"Zr": -0.38}, "in_equilibrium_with": ["the phases into which the crystal would decompose, in its place", "solid Ca₂Zr₇O₁₆ (structure by analogy)", "solid CaZrO₃ from the Materials Project", "solid ZrO (structure by analogy)"], "adds_to_formation_energy_eV": 8.67}, "unpaired_electrons": {"-1": 1, "-2": 0, "-3": 1, "-4": 0}, "capture_of_a_carrier": {"charge_before": -3, "captures": "electron", "zero_phonon_line_eV": 3.01, "relaxation_energy_eV": 1.35, "mean_phonon_energy_meV": 51, "huang_rhys_factor": 26.3, "classical_barrier_to_nonradiative_capture_eV": 0.51, "emission_peak_if_radiative_eV": 1.66, "emission_width_at_300_K_eV": 0.71}}, "ground_state": {"method": "r²SCAN", "program": "our DFT code", "energy_above_hull_meV_per_atom": 59, "magnetic_order": "none"}, "notes_on_the_results": {"notes": ["Charges from +4 to −4 were calculated, in a supercell of 65 atoms whose images lie 9.7 Å apart. There, at one mean-value k-point, away from Γ, VASP relaxed 69 defect structures with PBEsol, and then, with r²SCAN, the best at each charge that the defect held. A relaxation stops, often at its first step in the second functional, once it is predicted to gain under 4 meV more in the first or 8 meV in the second, and that gain is counted. One that runs out of steps may have up to 50 meV left. The size correction (after Kumagai and Oba) uses a static permittivity of 10.7 to 19.2 by axis. Of two sites it is on the one that is lowest at a charge of −4, by 0.01 eV in PBEsol. Its other charges were started only there, and on another site its levels may differ.", "Aligned by the mean electrostatic potential, HSE06's valence-band top lies 0.72 eV below r²SCAN's, and its conduction-band bottom 0.36 eV above r²SCAN's, whose gap is 4.32 eV with the supercell's settings. Unless it is said below, a deep level stays put while those edges move, so its depth changes by that edge's shift.", "The level (0/−1) isn't given: a further hole may well be held like the one before it, but this method can't show how deeply. Whatever that state's energy, the charges +1 and −1 cross 1.32 eV above the valence-band top and 4.08 eV below the conduction-band bottom, so the acceptor level is at least that deep. The charges' crossing (−1/−4) lies 2.17 eV above the valence-band top. At the level (−3/−4) the hole is localised on a single O (one with 2 Ca and 1 Zr neighbours). Its energy is taken from the orbital that it empties, in the distorted cell with that orbital filled, since r²SCAN would spread it out, and moves with the valence-band top from r²SCAN to HSE06.", "At a charge of −4, its 6 nearest O (at first 2.11 Å away) move about 0.25 Å outwards. At a charge of −1, with one unpaired electron and 92% of the atoms' spin on two O, one O atom nearby moves 1.0 Å, and then has 1 O at 1.35 Å, while one other O atom moves 0.9 Å. At a charge of +1, with one unpaired electron and 46% of the atoms' spin on one O, one O atom nearby moves 2.6 Å, into the empty site, and then has 2 O at 1.39 Å. At a charge of +3, with one unpaired electron and 92% of the atoms' spin on two O, one O atom nearby moves 1.7 Å, and then has 2 O at 1.46 Å, while one other O atom moves 1.5 Å, and 5 atoms have between them formed 3 O–O bonds of 1.34 to 1.47 Å. At a charge of +4, one O atom nearby moves 1.8 Å, and then has 2 O at 1.46 Å, while one other O atom moves 1.8 Å, and 6 atoms have between them formed 4 O–O bonds of 1.46 Å. At a charge of −3 the defect has the localised hole. 80% of its orbital is on one O, with 8% on another O nearby. The first O's bond to Zr, of 1.92 Å, lengthens by 0.21 Å, and its 2 bonds to Ca, of 2.22 to 2.32 Å, lengthen by 0.10 Å.", "At a charge of +2 it or the atoms near it can rearrange, but the best such structure that was found misses being stable by 0.33 eV where it comes nearest: one O atom nearby moves 1.9 Å, into the empty site, and then has 2 O at 1.41 to 1.46 Å, while one other O atom moves 1.3 Å, and 4 atoms have between them formed 3 O–O bonds of 1.41 to 1.46 Å.", "These energies put the crystal 59 meV per atom above its competing phases of other formulas, so it is taken as level with them, which narrows the chemical potentials' range or fixes them.", "At a charge of −3 the defect can capture an electron from the conduction-band bottom, which frees 3.01 eV. The atoms then move, by 2.6 amu^½ Å in mass-weighted distance, and give 1.35 eV to phonons, so the emission peaks at 1.66 eV. Of that relaxation, 0.42 eV is the correction for the cell's size, mostly for the ions' polarisation beyond it. The motion and its forces are only those within the cell. By the forces that set off that motion, the phonons' mean energy is 51 meV, and so the Huang–Rhys factor is 26. That makes the band 0.62 eV wide at half its height in the cold, and 0.71 eV at 300 K. The two states' parabolas cross 0.51 eV up, which is the classical barrier to capture without light. Any error in HSE06's gap passes into these energies. Stiff modes rule the phonons' mean energy, so the Huang–Rhys factor is a lower bound. The electron is taken from its band's edge, though by this method it first traps itself in this crystal, by 0.31 eV, which would lower the zero-phonon line by as much. In our tests in GaN, this method's emission peaks were 0.15 to 0.9 eV too low.", "These further numbers aren't settled. A state at a charge of 0 isn't counted, since this method can't put a further, loosely held hole on the same footing as the trapped first one. If it is counted, then by r²SCAN's own states, at +4, +3, +2, +1, 0, −1, −2, −3 and −4, without the trapped one, (+1/0) lies 1.26 eV above the valence-band top, and (0/−1) lies 1.37 eV above the valence-band top.", "The closed shell at a charge of +2 came out unstable beside a stable open one, from whose structure it wasn't started. So a lower form or spin of it may have been missed, and its energy and levels aren't settled. The closed shell at a charge of −2 came out unstable beside a stable open one, from whose structure it wasn't started. So a lower form or spin of it may have been missed, and its energy and levels aren't settled. By this method a hole also traps itself in the perfect crystal, by 0.78 eV, so no more than the rest of its depth binds it to the defect. Whether a charge more positive than 0 is stable isn't known, since that turns on an energy that this method can't give.", "These numbers aren't settled, and are only for information. The charges that came out stable are +4, +3, +1, −1, −3 and −4. With the Fermi level at the valence-band top, the formation energy came out at 4.46 eV at a charge of +2, 7.73 eV or less at 0 and 10.02 eV at −2. A bound isn't a run's energy, but that of the next charge with a weakly bound carrier added. Counted from the valence-band top, the runs put the level (+4/+3) at 0.96 eV, the level (+3/+1) at 1.08 eV, the level (+1/−1) at 1.32 eV and the level (−1/−3) at 2.06 eV.", "O₂ is taken as no richer than at 1000 K and 1 bar, and all else is at 0 K. With the Fermi level less than 1.81 eV below the conduction-band bottom its energy is below zero, so it would form until it had pushed the Fermi level back. No growth is in equilibrium with so unstable a crystal. Its own atoms' chemical potentials are on average 0.06 eV higher than those that are used, and one element's may be many times that, which would shift the formation energies, but not the levels.", "The size correction reaches 3.1 eV, so the energy at a charge of −4 is less sure. Its structure at a charge of −2 isn't described here, and may differ by bonds that are broken or made. Only the nearest neighbours are listed, so longer bonds may be left out. HSE06 often makes so wide a gap too narrow, by a few tenths of an eV or, in the widest, by over 2 eV, so levels may lie further from one edge or both than is given, and one just inside the true gap may be missed. The edges' error also passes into the formation energies of charged states, and of those with a shallow or localised carrier.", "The remaining notes are on the crystal's structure and ground state.", "Learned potentials relaxed some other structures of this formula and put them higher, and DFT didn't calculate them, so one may still be lower."]}, "run_times": {"this_property": ["Our DFT code, r²SCAN single point (13 atoms, 60 k-points): 6 s on 4 vCPUs (Intel Xeon Platinum 8488C).", "Our DFT code, HSE06 single point with band energies (13 atoms, 30 k-points, bands at 6 k-points): 40 s on 16 vCPUs (AMD EPYC).", "Our DFT code, r²SCAN single point with band energies (13 atoms, 135 k-points, bands at 4 k-points): 13 s on 4 vCPUs (Intel Xeon 6975P-C).", "Our DFT code, r²SCAN DFPT Γ-point phonons, permittivity and Born charges with their ground state (13 atoms, 60 k-points, further k-points of its own for the field's response): 16 s on 16 vCPUs (AMD EPYC).", "pydefect, finite-size charge corrections, 72 runs: 1 to 4 s each on 4 vCPUs, summing to 2.6 min.", "Its runs, timed or not, include those on the perfect crystal, and any on an element, but not those behind its hull of competing phases."]}}